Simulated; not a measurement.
{"formula": "Pb4CdF10", "space_group": "R-3m", "property": "effective masses", "method": {"name": "r²SCAN without spin–orbit coupling or phonons, as the bare bands' conductivity masses, averaged over each edge's carriers at 300 K", "program": "The DFT code and BoltzTraP2 26.3.1", "known_error": "We have no test on bands as narrow as its holes', whose masses depend strongly on the functional, and whose real carriers often hop as small polarons, while in our tests the electrons' masses of 12 semiconductors were 8% off HSE06's."}, "notes": ["A carrier's mass is the harmonic mean over directions.", "The distance to the next band is the least at one k-point, among the states within 0.1 eV of the edge.", "Spin–orbit coupling on its heavy atoms can change the masses markedly.", "Values are capped at 50 mₑ. A heavier mass is only rough, and the interpolation's noise can make it far too light.", "Coordinates of k are in the reciprocal axes of the conventional cell.", "The remaining notes are on the crystal's structure and ground state.", "Without spin–orbit coupling, the gap in r²SCAN of a halide of Tl or Pb is typically about 10% too narrow.", "With spin–orbit coupling a gap in r²SCAN is usually too narrow, so it needn't be nearer the real one than the gap without."], "caution": "Some of these results are doubtful; see the notes after them.", "values": {"electron_mass_mₑ": 1.3, "electron_masses_by_direction_mₑ": {"in the ab plane": 0.89, "along c": "over 50"}, "electron_density_of_states_mass_mₑ": 1.7, "effective_density_of_conduction_states_at_300_K_per_cm3": 5.7e+19, "conduction_bottom_at": "zone-boundary point k = (0, 0, 1.5)", "distance_to_the_next_conduction_band_eV": 1.16, "hole_mass_mₑ": 6.7, "hole_masses_by_direction_mₑ": {"in the ab plane": 4.6, "along c": "over 50"}, "hole_density_of_states_mass_mₑ": 18, "effective_density_of_valence_states_at_300_K_per_cm3": 1.9e+21, "valence_top_at": "near k = (0.3, 0.3, 1.5)", "distance_to_the_next_valence_band_eV": 0.0}, "structure": {"cell": {"a": 4.127, "c": 50.152}, "sites": [["Pb", "6c", 0, 0, 0.2012], ["Pb", "6c", 0, 0, 0.3958], ["Cd", "3a", 0, 0, 0], ["F", "6c", 0, 0, 0.0444], ["F", "6c", 0, 0, 0.1501], ["F", "6c", 0, 0, 0.2535], ["F", "6c", 0, 0, 0.3463], ["F", "6c", 0, 0, 0.448]], "relaxed_in": "r²SCAN", "starting_structure": "a calculated one from the Alexandria database"}, "ground_state": {"method": "r²SCAN", "program": "dft", "energy_above_hull_meV_per_atom": 13, "magnetic_order": "none"}, "notes_on_the_results": {"notes": ["Electrons, whose edge lies at the zone-boundary point k = (0, 0, 1.5): 0.89 mₑ in the ab plane and over 10000 along c, with a harmonic mean of 1.33. Their density-of-states mass, with all bands and valleys, is 1.72 mₑ. At the edge's own wavevector, the next band lies 1.19 eV higher. Among the states within 0.1 eV of the edge, that vertical distance falls to about 1.16 eV.", "Holes, whose edge lies at a point near k = (0.3, 0.3, 1.5): 4.56 mₑ in the ab plane and 160 along c, with a harmonic mean of 6.74. Their density-of-states mass, with all bands and valleys, is 17.7 mₑ. At the edge's own wavevector, the next band lies 0.03 eV lower. Among the states within 0.1 eV of the edge, that vertical distance falls to zero.", "HSE06 puts the conduction bottom at Γ, so the electrons' masses may differ from these."]}, "run_times": {"this_property": ["r²SCAN single point with band energies, 2 runs (15 atoms, 49 k-points): 6 s (bands at 28 k-points) and 7 s (bands at 2 k-points) on 4 vCPUs.", "r²SCAN single point with band energies, 5 runs (15 atoms, 49 k-points): from 11 s (bands at 320 k-points) to 18 s (bands at 251 k-points) on 16 vCPUs, summing to 66 s.", "BoltzTraP2, band interpolation and Boltzmann transport (15 atoms, 5 bands, 518 irreducible k-points): 17 s on 4 vCPUs (AMD EPYC).", "Together these used 20 vCPU-minutes."]}}